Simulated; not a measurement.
{"formula": "Li2B4O7", "space_group": "I4_1cd", "property": "relaxed structure and ground state", "method": {"name": "MS2", "program": "VASP 6.6.1", "in_general": "The crystal is relaxed with density functional theory in VASP, a plane-wave PAW code, using MS2, a meta-GGA functional, with spin. DFT starts from a learned potential's guess (PET-MAD or PET-OMat) where that lies near the starting structure, and from the starting structure too where the guess goes far. A few collinear magnetic orders are tried wherever a moment survives, and the relaxation keeps the starting symmetry unless such an order lowers it. All this is at 0 K, for perfectly ordered crystals, without zero-point energy, spin–orbit coupling, a Hubbard U or long-range dispersion forces. VASP gives the energies, forces and stresses, and our own optimiser moves the atoms and the cell, with the stress corrected for the finite cutoff. In our tests, runs on one structure settled in states up to 0.17 eV per atom apart, and volumes were up to 8% too small."}, "structure": {"cell": {"a": 9.439, "c": 10.543}, "sites": [["Li", "16b", 0.1611, 0.1766, 0], ["B", "16b", 0.05, 0.1131, 0.7445], ["B", "16b", 0.0829, 0.3315, 0.6123], ["O", "8a", 0, 0, 0.1653], ["O", "16b", 0.0603, 0.3445, 0.0921], ["O", "16b", 0.0712, 0.1772, 0.3159], ["O", "16b", 0.1337, 0.2202, 0.6793]], "relaxed_in": "MS2", "starting_structure": "a measured one from the Crystallography Open Database", "before_relaxation": {"space_group": "I4_1cd", "cell": {"a": 9.479, "c": 10.29}, "sites": [["Li", "16b", 0.1497, 0.1651, 0], ["B", "16b", 0.0537, 0.1125, 0.7316], ["B", "16b", 0.0861, 0.3319, 0.5999], ["O", "8a", 0, 0, 0.1492], ["O", "16b", 0.0568, 0.3438, 0.0803], ["O", "16b", 0.0671, 0.1776, 0.3054], ["O", "16b", 0.1372, 0.2183, 0.6645]]}}, "values": {"volume_Å3_per_atom": 9.03, "density_g_per_cm3": 2.39, "formation_energy_eV_per_atom": -2.473, "band_gap_eV": 6.21, "least_direct_gap_eV": 6.28, "magnetic_order": "none"}, "measured": ["Measured at an unlisted temperature: a = 9.479 Å and c = 10.290 Å (Muradyan et al., Kristallografiya 34, 1400, 1989; COD 1511473). The relaxed volume is 1.6% larger. In the measured cell, the relaxed fractional coordinates put every atom within 0.19 Å of its measured place."], "notes_on_the_results": {"notes": ["Relaxed Li₂B₄O₇: space group I4_1cd, 52 atoms in the primitive cell, 9.03 Å³ per atom, 2.39 g/cm³", "Neighbours: Li has 4 O at 1.95 to 2.09 Å [LiO₄, with angles of 68 to 143°]. B1 has 4 O at 1.43 to 1.52 Å. B2 has 3 O (1 at 1.35 and 2 at 1.37 Å). O1 has 2 B at 1.43 Å (109° apart). O2 has 2 B at 1.37 and 1.52 Å (119° apart) and 2 Li at 1.99 and 2.09 Å. O3 and O4 have 2 B at 1.35 to 1.50 Å (115 to 126° apart) and 1 Li at 1.95 to 2.02 Å. The shortest Li–Li distance is 3.05 Å.", "Formation energy: −2.473 eV per atom, from bcc Li (space group Im-3m), α-rhombohedral B (space group R-3m) and O₂ molecules.", "Magnetism: no moments survive from a start with parallel spins.", "Band gap (MS2): 6.21 eV, indirect, from the zone-boundary point k = (0, 0, 1) to Γ. The least direct gap is 6.28 eV, at Γ. Here k is in the reciprocal axes of the conventional cell."]}, "run_times": {"this_calculation": ["The learned potential PET-MAD, first guess at the structure, which DFT may not use (52 atoms): 11 s on 4 vCPUs (Intel Xeon).", "VASP, MS2 single point (52 atoms, 16 k-points, spin-polarised, light settings): 12 min on 4 vCPUs (AMD EPYC).", "VASP, MS2 single point (52 atoms, 75 k-points): 14 min on 16 vCPUs (AMD EPYC).", "The learned potential PET-OMat, finite-difference Hessian to precondition DFT's relaxation (52 atoms): 18 s on 4 vCPUs (AMD EPYC).", "VASP, MS2 relaxation (52 atoms, 16 k-points, 4 steps): 16 min on 16 vCPUs (AMD EPYC).", "VASP, MS2 single point with band energies (52 atoms, 3×3×3 k-mesh, bands at 49 k-points): 43 min on 16 vCPUs (AMD EPYC).", "Together these used 20 vCPU-hours."]}}